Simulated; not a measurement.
{"formula": "P2N6H10S", "space_group": "P2_1/c", "property": "orbital make-up of the electronic states", "method": {"name": "r²SCAN+rVV10, with Löwdin's projections of the states", "program": "our DFT code", "known_error": "In our tests on 61 crystals, our DFT code and VASP agreed within 0.05 eV on a centre and 1 point on a share nine times in ten, but another choice of orbitals often changes a share by 10 to 60% of itself, and typically moves a centre by 0.1 eV, or by 0.3 for an early metal's d and 0.7 for a metal's p."}, "notes": ["Our DFT code projects the states on free atoms' orbitals, made orthogonal by Löwdin's method, and our own script averages over energy, so counts and shares are approximate.", "A shell's centre is the mean energy of the middle 80% of its filled states, over all its element's atoms, and its marks are the means around their 10% and 90% points. Its count includes its share of the bonds, so a formally empty shell has one too.", "What a shell has below the lowest energy that is counted, as in the 2s bands of N, O and F, is left out, so its count can be short.", "Energies are from the valence-band top, and states are counted down to −12 eV. A shell may have gaps between its marks, so its centre is a mean and needn't be a level. Weight in a distant band can pull a mark far out, and the centre too.", "The shares of the highest filled and the lowest empty state are means over any states that are degenerate with them. Those within 0.3 eV can differ, since a flatter band nearby can outweigh that state.", "The remaining notes are on the crystal's structure and ground state.", "In a crystal of molecules, the gap in r²SCAN+rVV10 was typically 35 to 45% narrower than by G₀W₀ in our tests."], "caution": "Some of these results are doubtful; see the notes after them.", "structure": {"cell": {"a": 9.954, "b": 7.555, "c": 9.862, "beta": 107.38}, "sites": [["P", "4e", 0.1345, 0.0851, 0.2152], ["P", "4e", 0.3074, 0.6985, 0.6583], ["N", "4e", 0.0125, 0.5631, 0.2424], ["N", "4e", 0.0803, 0.2203, 0.0761], ["N", "4e", 0.1689, 0.6159, 0.6813], ["N", "4e", 0.2995, 0.5895, 0.1267], ["N", "4e", 0.339, 0.6026, 0.523], ["N", "4e", 0.4389, 0.6881, 0.8076], ["H", "4e", -0.0053, 0.1758, -0.0031], ["H", "4e", 0.0186, 0.0389, 0.6769], ["H", "4e", 0.0581, 0.6766, 0.2208], ["H", "4e", 0.1569, 0.242, 0.5329], ["H", "4e", 0.2691, 0.542, 0.0261], ["H", "4e", 0.263, 0.5242, 0.4601], ["H", "4e", 0.2971, 0.4998, 0.2027], ["H", "4e", 0.3993, 0.6631, 0.4693], ["H", "4e", 0.4516, 0.5649, 0.8517], ["H", "4e", 0.4687, 0.2347, 0.7032], ["S", "4e", 0.2975, 0.2078, 0.3538]], "relaxed_in": "r²SCAN+rVV10", "starting_structure": "a calculated one from the Materials Project"}, "values": {"filled_shells": {"P 3p": {"electrons_per_atom": 1.5, "centre_eV": -6.4, "lower_mark_eV": -9.0, "upper_mark_eV": -2.9}, "N 2p": {"electrons_per_atom": 4.4, "centre_eV": -4.63, "lower_mark_eV": -8.6, "upper_mark_eV": -1.1}, "H 1s": {"electrons_per_atom": 0.5, "centre_eV": -7.19, "lower_mark_eV": -9.0, "upper_mark_eV": -5.0}, "S 3p": {"electrons_per_atom": 4.7, "centre_eV": -1.18, "lower_mark_eV": -4.4, "upper_mark_eV": -0.2}}, "shares_within_0.3_eV_of_the_valence_band_top_percent": {"S 3p": 64, "N 2p": 32, "H 1s": 1, "P 3p": 1, "the rest": 2}, "shares_within_0.3_eV_of_the_conduction_band_bottom_percent": {"H 1s": 49, "N 2p": 3, "S 3p": 1, "P 3p": 1, "the rest": 45}, "shares_of_the_highest_filled_state_percent": {"S 3p": 66, "N 2p": 31, "H 1s": 1, "P 3p": 1, "the rest": 2}, "shares_of_the_lowest_empty_state_percent": {"H 1s": 50, "N 2p": 2, "S 3p": 1, "P 3p": 1, "the rest": 46}}, "ground_state": {"method": "r²SCAN+rVV10", "program": "our DFT code", "energy_above_hull_meV_per_atom": 0, "magnetic_order": "none"}, "notes_on_the_results": {"notes": ["The rest of the states lies in shells that aren't named, such as most elements' outer s, or in no orbital, as between the atoms. At the conduction-band bottom it is so large that the named shells are a poor description."]}, "run_times": {"this_property": ["Our DFT code, r²SCAN+rVV10 single point with density of states (76 atoms, 36 k-points, 288-point k-mesh for the density of states): 2.9 min on 16 vCPUs (Intel Xeon)."]}}